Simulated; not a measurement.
{"layers_of": "O", "formula": "O", "series": "Only the coverage changes.", "face": "CoAl(110)", "about": "Part of a network of reactions for the thermal atomic layer deposition of CoAl on itself. The slab was cut from the crystal at rev-vdW-DF2's lattice (a = 2.839 Å), and is 6.2 Å thick, with its lowest 50% of atoms held and Al and Co outermost. It's the face that NiAl and RhAl have lowest in rev-vdW-DF2, and its surface energy is 5% above that of CoAl's own lowest, (210), at the middle of the film's range of chemical potentials. In rev-vdW-DF2's tests of this slab with Cl, CO and an adatom, a finer k-mesh than the energies' moved an energy of adsorption by up to 0.02 eV (0.8%), a wider cell (where the site was the same) by 0.006 eV (0.3%), and more held layers by 0.04 eV (1.9%), where the percentages are of those energies' mean size. The clean slab has no moment in rev-vdW-DF2, but r²SCAN+rVV10 has a magnetic state that is 41 meV an atom lower, which isn't used.", "method": "Plane-wave PAW DFT in our DFT code. rev-vdW-DF2 made the structures and vibrations, from starts that learned potentials proposed, and r²SCAN+rVV10, optB88-vdW and RPBE are single points on those structures. optB88-vdW is close kin to rev-vdW-DF2, so their agreement shows little. RPBE has no dispersion, so it binds large fragments too weakly, to the slab and to each other. A star marks what is adsorbed. Energies are electronic, with no zero-point energy unless they say so. PET-MAD ran with D3 dispersion. The slab is Al32Co32, with its lowest 32 atoms held, in a cell of 0.91 nm² by 22.5 Å, with a dipole correction. Its k-mesh is 2×2 shifted for structures and 3×3 shifted for energies, which are extrapolated from a Gaussian smearing of 0.2 eV. Each energy had a search for lower electronic states. rev-vdW-DF2's also tested for a magnet, and the other methods have spin only where it found one. Each layer is the lowest that was found with every copy whole and touching the slab, and with no atom of the slab over about 1.8 Å from its site. It has to repeat with the cell, so an order that doesn't fit is missed. Copies may not come within bonding distance, of about 1.25 single bonds, except by metal, Si or B atoms, or as bare P. Nothing here tests a layer against breaking up, or against a compound of the film.", "known_errors": ["Against 9 binding energies of H, O and small molecules on Ru, Rh and Ir, derived from measurements, the mean absolute error was 0.33 eV (29% of the mean size) in rev-vdW-DF2, 0.49 (43%) in r²SCAN+rVV10, 0.33 (29%) in optB88-vdW and 0.29 (25%) in RPBE. In rev-vdW-DF2, all of them were too strong. RPBE's error is mostly that of NH₃ and two alkanes, which it binds too weakly or not at all. In rev-vdW-DF2, 7 differences between them of over 0.2 eV (0.61 on average) were 25% off, and 100% had the right sign. So rev-vdW-DF2 missed our pass mark (0.2 eV and 25%, with differences under 50% off and 85% right in sign). Trends between faces are barely tested. No measured case had a halogen, a precursor or a large ligand, or was on Mo or a compound.", "Against the 7 densest layers seen in vacuum on Ru and Rh, the mean absolute error was 0.10 of a layer (17% of the mean size) in rev-vdW-DF2, 0.14 (23%) in r²SCAN+rVV10, 0.10 (17%) in optB88-vdW and 0.08 (14%) in RPBE. Ours end where one more molecule binds by under 30 kT, partly at assumed temperatures, and Cl's and Br's were 56% and 31% too dense in rev-vdW-DF2, though slow sticking may limit the measured ones. Against 2 measured falls of binding with coverage on Ru, the mean absolute error was 0.18 eV (41% of the mean size) in rev-vdW-DF2, 0.15 (34%) in r²SCAN+rVV10, 0.18 (40%) in optB88-vdW and 0.07 (16%) in RPBE. So rev-vdW-DF2 met our pass mark (20% in the layers, and 0.2 eV and 50% in the falls). No measured case was of a large ligand, or on Mo or a compound.", "For 42 random fragments and faces, a search twice as long from another seed differed by 0.010 eV a copy on average over 216 counts (4% of their mean change with coverage), and 0.24 at worst, where no atom of the slab had moved by over 0.8 Å. Where one had, it was 0.037 eV a copy on average over 69 counts (11% of their mean change with coverage), and 0.23 at worst.", "In 54 random cases with no spin in the narrower cells, VASP's r²SCAN+rVV10 gave the changes in a copy's mean energy with coverage within 0.011 eV of this program's on average (2.4% of their mean size), and 0.05 eV at worst."], "search": "At each count the learned potential PET-MAD began 64 to 128 relaxations, of ordered and random arrangements and of changes to the lowest. Another learned potential also ranked the lowest, with short anneals. DFT relaxed up to 4 of each count, and a lower one may exist.", "reaction": "½ O2(g) → O*", "how_to_read": "A further copy's energy is the mean for those added since the row before. Structures have z from the clean slab's highest atom. Only the last listed copy vibrates, with everything else still, and it needn't be a typical one.", "clean_face_in_rev-vdW-DF2": {"sides_Å": [[9.83, 0.0], [-3.28, 9.27]], "repeats_of_its_smallest_cell": 8, "work_function_eV": 5.0, "highest_atoms_Å": "Al 4.92 6.95 -2.12; Al 0.00 6.95 -2.12; Al 3.28 4.64 -2.12; Al 6.56 2.32 -2.12; Al -1.64 4.64 -2.12; Al 1.64 2.32 -2.12; Al 1.64 9.27 -2.12; Al -3.28 9.27 -2.12; Co 5.74 4.64 -2.14; Co 0.82 4.64 -2.14; Co 4.10 2.32 -2.14; Co 4.10 9.27 -2.14; Co -0.82 2.32 -2.14; Co -0.82 9.27 -2.14; Co 2.46 6.95 -2.14; Co -2.46 6.95 -2.14; Al 6.56 5.80 0.00; Al 1.64 5.79 0.00; Al 4.92 3.48 0.00; Al 8.19 1.16 0.00; Al 0.00 3.48 0.00; Al 3.28 1.16 0.00; Al 3.28 8.11 0.00; Al -1.64 8.11 0.00; Co 4.10 5.80 -0.20; Co -0.82 5.80 -0.20; Co 2.46 3.48 -0.20; Co 5.74 1.16 -0.20; Co 7.37 3.48 -0.20; Co 0.82 1.16 -0.20; Co 0.82 8.11 -0.20; Co 5.73 8.11 -0.20"}, "layers": [{"copies": 1, "per_nm²": 1.1, "each_further_copy_eV": {"rev-vdW-DF2": -3.19, "r²SCAN+rVV10": -3.32, "optB88-vdW": -3.31, "RPBE": -2.67, "range": "0.65 eV, 21% of their mean size (0.13 eV without RPBE)", "signs": "agree"}, "in_rev-vdW-DF2": {"copies_by_their_bonds": {"O to 2 Al and 1 Co": 1}, "bonds_to_the_slab_Å": {"O–Al": "1.82", "O–Co": "1.94"}, "mean_bader_charge_e": -1.49, "work_function_eV": 5.08, "largest_move_of_a_slab_atom_Å": 0.11, "the_last_copy's_wavenumbers_cm-1": "293 460 487", "structure_Å": "O 2.01 7.27 1.02"}}, {"copies": 4, "per_nm²": 4.4, "each_further_copy_eV": {"rev-vdW-DF2": -3.44, "r²SCAN+rVV10": -3.62, "optB88-vdW": -3.57, "RPBE": -2.95, "range": "0.67 eV, 20% of their mean size (0.18 eV without RPBE)", "signs": "agree"}, "mean_of_all_copies_eV": {"rev-vdW-DF2": -3.38, "r²SCAN+rVV10": -3.54, "optB88-vdW": -3.51, "RPBE": -2.88}, "in_rev-vdW-DF2": {"copies_by_their_bonds": {"O to 2 Al and 1 Co": 4}, "bonds_to_the_slab_Å": {"O–Al": "1.79 to 1.80", "O–Co": "1.89 to 1.98"}, "to_the_nearest_other_copy_Å": "2.87 to 3.06", "mean_bader_charge_e": -1.5, "work_function_eV": 5.46, "moment_of_the_cell_μB": 2.04, "largest_move_of_a_slab_atom_Å": 0.33, "the_last_copy's_wavenumbers_cm-1": "271 479 577", "structure_Å": "O 5.14 5.06 1.06; O 3.53 2.67 1.06; O 6.85 7.37 1.06; O 2.91 -0.32 1.05"}}, {"copies": 6, "per_nm²": 6.6, "each_further_copy_eV": {"rev-vdW-DF2": -3.41, "r²SCAN+rVV10": -3.6, "optB88-vdW": -3.52, "RPBE": -2.89, "range": "0.71 eV, 21% of their mean size (0.19 eV without RPBE)", "signs": "agree"}, "mean_of_all_copies_eV": {"rev-vdW-DF2": -3.39, "r²SCAN+rVV10": -3.56, "optB88-vdW": -3.51, "RPBE": -2.88}, "in_rev-vdW-DF2": {"copies_by_their_bonds": {"O to 2 Al and 1 Co": 6}, "bonds_to_the_slab_Å": {"O–Al": "1.79 to 1.81", "O–Co": "1.89 to 1.94"}, "to_the_nearest_other_copy_Å": "2.82 to 2.96", "mean_bader_charge_e": -1.47, "work_function_eV": 5.72, "moment_of_the_cell_μB": 0.0, "largest_move_of_a_slab_atom_Å": 0.37, "the_last_copy's_wavenumbers_cm-1": "297 484 543", "structure_Å": "O 6.25 4.28 1.02; O 4.62 1.95 1.05; O 7.88 6.59 1.02; O -0.30 8.90 1.05; O 4.52 9.04 1.01; O 2.81 6.63 1.01"}}, {"copies": 8, "per_nm²": 8.8, "each_further_copy_eV": {"rev-vdW-DF2": -3.4, "r²SCAN+rVV10": -3.63, "optB88-vdW": -3.52, "RPBE": -2.91, "range": "0.72 eV, 21% of their mean size (0.23 eV without RPBE)", "signs": "agree"}, "mean_of_all_copies_eV": {"rev-vdW-DF2": -3.39, "r²SCAN+rVV10": -3.58, "optB88-vdW": -3.51, "RPBE": -2.89}, "in_rev-vdW-DF2": {"copies_by_their_bonds": {"O to 2 Al and 1 Co": 8}, "bonds_to_the_slab_Å": {"O–Al": "1.79", "O–Co": "1.90"}, "to_the_nearest_other_copy_Å": "2.84", "mean_bader_charge_e": -1.46, "work_function_eV": 6.02, "moment_of_the_cell_μB": 0.0, "largest_move_of_a_slab_atom_Å": 0.22, "the_last_copy's_wavenumbers_cm-1": "349 496 588", "structure_Å": "O 6.20 4.31 1.02; O 4.56 1.99 1.02; O -2.00 6.63 1.02; O -0.36 8.94 1.02; O 4.56 8.94 1.02; O 2.92 6.63 1.02; O -0.36 1.99 1.02; O 1.28 4.31 1.02"}}, {"copies": 10, "per_nm²": 11.0, "each_further_copy_eV": {"rev-vdW-DF2": -2.96, "r²SCAN+rVV10": -3.23, "optB88-vdW": -3.12, "RPBE": -2.28, "range": "0.95 eV, 33% of their mean size (0.27 eV without RPBE)", "signs": "agree"}, "mean_of_all_copies_eV": {"rev-vdW-DF2": -3.31, "r²SCAN+rVV10": -3.51, "optB88-vdW": -3.43, "RPBE": -2.77}, "in_rev-vdW-DF2": {"copies_by_their_bonds": {"O to 2 Al and 1 Co": 8, "O to 2 Al and 2 Co": 2}, "bonds_to_the_slab_Å": {"O–Al": "1.75 to 1.83", "O–Co": "1.97 to 2.02"}, "to_the_nearest_other_copy_Å": "2.81 to 2.98", "mean_bader_charge_e": -1.48, "work_function_eV": 6.22, "moment_of_the_cell_μB": 3.93, "largest_move_of_a_slab_atom_Å": 0.49, "the_last_copy_is_bonded": "O to 2 Al and 2 Co", "the_last_copy's_wavenumbers_cm-1": "348 360 598", "structure_Å": "O 8.52 2.68 1.11; O 3.60 9.61 1.11; O 1.98 7.31 1.10; O 0.32 4.97 1.10; O -1.97 6.60 1.11; O 6.23 4.30 1.10; O 4.58 1.97 1.10; O 2.96 -0.34 1.11; O 1.64 2.32 0.77; O 4.91 6.96 0.77"}}, {"copies": 12, "per_nm²": 13.2, "mean_of_all_copies_eV": {"rev-vdW-DF2": -3.27, "r²SCAN+rVV10": -3.44, "optB88-vdW": -3.42, "RPBE": -2.75}, "in_rev-vdW-DF2": {"copies_by_their_bonds": {"O to 2 Al and 1 Co": 8, "O to 2 Al and 2 Co": 4}, "bonds_to_the_slab_Å": {"O–Al": "1.72 to 1.88", "O–Co": "1.97 to 2.19"}, "to_the_nearest_other_copy_Å": "2.71 to 2.97", "mean_bader_charge_e": -1.52, "work_function_eV": 5.11, "moment_of_the_cell_μB": 0.5, "largest_move_of_a_slab_atom_Å": 1.12, "the_last_copy_is_bonded": "O to 2 Al and 2 Co", "the_last_copy's_wavenumbers_cm-1": "361 446 504", "structure_Å": "O 3.66 2.71 1.18; O 5.22 4.92 1.18; O 6.94 7.34 1.18; O 1.94 0.28 1.18; O 2.90 6.56 1.18; O 4.61 8.99 1.18; O -0.38 1.93 1.18; O 1.33 4.35 1.18; O 1.64 9.27 1.49; O 6.55 2.32 0.61; O -1.64 4.64 1.49; O 0.00 6.95 0.61"}}, {"copies": 13, "per_nm²": 14.3, "mean_of_all_copies_eV": {"rev-vdW-DF2": -3.18, "r²SCAN+rVV10": -3.38, "optB88-vdW": -3.32, "RPBE": -2.63}, "in_rev-vdW-DF2": {"copies_by_their_bonds": {"O to 2 Al and 1 Co": 8, "O to 2 Al and 2 Co": 3, "O to 2 Al and 4 Co": 1, "O to 1 Al and 2 Co": 1}, "bonds_to_the_slab_Å": {"O–Al": "1.70 to 1.97", "O–Co": "1.86 to 2.11"}, "to_the_nearest_other_copy_Å": "2.62 to 2.89", "copies_under_a_slab_atom": 1, "mean_bader_charge_e": -1.47, "work_function_eV": 5.56, "moment_of_the_cell_μB": 0.0, "largest_move_of_a_slab_atom_Å": 1.25, "the_last_copy_is_bonded": "O to 2 Al and 1 Co", "the_last_copy's_wavenumbers_cm-1": "342 495 657", "structure_Å": "O 1.73 2.28 0.71; O 3.31 4.61 1.37; O 2.09 7.29 1.10; O -0.99 7.65 -0.77; O 6.32 4.28 1.34; O -0.12 8.94 1.34; O 4.62 1.89 1.34; O -2.98 9.06 1.12; O 6.93 0.29 1.01; O 4.99 6.88 0.71; O -1.91 6.41 1.34; O 0.38 4.87 1.10; O -1.25 2.64 1.01"}}, {"copies": 14, "per_nm²": 15.4, "mean_of_all_copies_eV": {"rev-vdW-DF2": -3.19, "r²SCAN+rVV10": -3.37, "optB88-vdW": -3.35, "RPBE": -2.65}, "in_rev-vdW-DF2": {"copies_by_their_bonds": {"O to 2 Al and 1 Co": 8, "O to 2 Al and 2 Co": 3, "O to 2 Al": 2, "O to 2 Al and 3 Co": 1}, "bonds_to_the_slab_Å": {"O–Al": "1.69 to 2.07", "O–Co": "1.88 to 2.20"}, "to_the_nearest_other_copy_Å": "2.34 to 2.81", "copies_under_a_slab_atom": 2, "mean_bader_charge_e": -1.5, "work_function_eV": 5.39, "moment_of_the_cell_μB": 4.87, "largest_move_of_a_slab_atom_Å": 1.67, "the_last_copy_is_bonded": "O to 2 Al", "the_last_copy's_wavenumbers_cm-1": "262 388 798", "structure_Å": "O -2.16 6.92 2.54; O 4.94 6.82 1.42; O 1.73 2.44 1.35; O -0.38 7.36 -0.10; O 7.22 6.67 0.05; O 8.68 2.52 0.98; O 7.09 0.38 1.30; O 6.36 4.32 1.28; O 4.70 2.17 1.30; O 2.07 7.24 1.21; O 0.42 4.95 0.76; O 3.37 4.60 0.60; O 10.12 -0.09 0.74; O 3.01 -0.20 1.79"}}], "denser_layers": "With 15 copies DFT's relaxations left no such layer: one of the slab's atoms left its site (3 starts). So the last row is where the search ended, and a real layer may saturate before or after it.", "unevenness": "In rev-vdW-DF2 these counts lie above patches of a thinner and a denser layer: 13 (0.57 eV a cell). Either the copies gather into islands, or the denser layer rebuilds the face, or the cell or the search missed a lower arrangement.", "lower_structures": ["In rev-vdW-DF2, with 13 in the cell, a start in which one of the slab's atoms left its site ended 0.78 eV a cell lower, so that layer is at best metastable.", "In rev-vdW-DF2, with 14 in the cell, a start in which one of the slab's atoms left its site ended 2.05 eV a cell lower, so that layer is at best metastable."], "doubts": ["Some of these results are doubtful; see the notes after them."], "notes_on_the_results": {"doubts": ["The layer of 4 has a moment, but r²SCAN+rVV10 would make the whole slab a magnet. So that method ran without spin, and its energy includes rev-vdW-DF2's change with spin, of -0.02 eV.", "The layer of 6 has a moment, but r²SCAN+rVV10 would make the whole slab a magnet. So that method ran without spin, and its energy includes rev-vdW-DF2's change with spin, of -0.03 eV.", "The layer of 8 has a moment, but r²SCAN+rVV10 would make the whole slab a magnet. So that method ran without spin, and its energy includes rev-vdW-DF2's change with spin, of -0.07 eV.", "The layer of 10 has a moment, but r²SCAN+rVV10 would make the whole slab a magnet. So that method ran without spin, and its energy includes rev-vdW-DF2's change with spin, of -0.05 eV.", "The layer of 10 has a moment in RPBE that differs from rev-vdW-DF2's by over 2 μB, so that energy may include the slab's own magnetism.", "The layer of 12 has a moment, but r²SCAN+rVV10 would make the whole slab a magnet. So that method ran without spin, and its energy includes rev-vdW-DF2's change with spin, of -0.57 eV.", "The layer of 12 has a moment in RPBE that differs from rev-vdW-DF2's by over 2 μB, so that energy may include the slab's own magnetism.", "The layer of 12 had the program's warning on its electronic state: changed order.", "The layer of 13 has a moment, but r²SCAN+rVV10 would make the whole slab a magnet. So that method ran without spin, and its energy includes rev-vdW-DF2's change with spin, of -0.18 eV.", "The layer of 14 has a moment, but r²SCAN+rVV10 would make the whole slab a magnet. So that method ran without spin, and its energy includes rev-vdW-DF2's change with spin, of -0.84 eV.", "The layer of 14 had the program's warning on its electronic state: unconfirmed state.", "With 12, 13, 14 in the cell, atoms of the slab move by up to 1.7 Å, which the listed structures don't show. So those energies include a lifting of atoms or a rebuilding of the face, which wasn't searched for itself. They can lie several eV a cell above the lowest, so no further copy's energy is listed between such a row and the next."]}, "run_times": ["a search for a fragment's layers with the learned potential PET-MAD (80 atoms): 2,320 s on 16 vCPUs (AMD EPYC).", "anneals by molecular dynamics, and relaxations with a learned potential, and not DFT, 9 runs (65 to 79 atoms): 79 to 122 s each on one shared H100.", "relaxations with a learned potential, and not DFT, 9 runs (65 to 79 atoms): 1 to 4 s each on one shared H100.", "rev-vdW-DF2 relaxation of a slab in our DFT code, 39 runs (64 to 79 atoms): 17 to 273 s each on 16 vCPUs (AMD EPYC).", "rev-vdW-DF2 single point on a slab in our DFT code, with a search for lower electronic states, 20 runs (64 to 78 atoms): 11 to 1,954 s each on 16 vCPUs (AMD EPYC).", "r²SCAN+rVV10 single point on a slab in our DFT code, with a search for lower electronic states, 9 runs (64 to 78 atoms): 62 to 157 s each on 16 vCPUs (AMD EPYC).", "optB88-vdW single point on a slab in our DFT code, with a search for lower electronic states, 9 runs (64 to 78 atoms): 23 to 600 s each on 16 vCPUs (AMD EPYC).", "RPBE single point on a slab in our DFT code, with a search for lower electronic states, 9 runs (64 to 78 atoms): 15 to 375 s each on 16 vCPUs (AMD EPYC).", "rev-vdW-DF2 force constants of an adsorbate by finite differences in our DFT code, 8 runs (65 to 78 atoms): 59 to 205 s each on 16 vCPUs (AMD EPYC)."]}